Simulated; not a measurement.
{"series": "Knocking Cu, kicked with one shared ligand, off bare Cu(111), along the normal, after a modification (1 in the cell, or 1.5 per nm²)", "what_changes": "the modifier, and with it the site", "about": "These values are gathered from the members' own records, and the series may have further members that aren't given here. A pair of members is compared in the methods that have both. The methods disagree on it if two put it in opposite orders, each by more than any stated margin, and it's otherwise too close to tell if one is within that margin. Signs are counted likewise. A percentage is null where the mean size is within the margin. Agreement between methods doesn't show that they're right.", "quantities": [{"quantity": "the least kick that takes it off, in eV", "methods_and_checks": ["Molecular dynamics in r²SCAN in VASP, on few k-points, with each threshold found to within 3%. Where surfaces are compared, each has one site, chosen for its few bonds to the host, and beside a foreign atom if any is. It needn't be the easiest site. A group's atoms all get the same velocity, and the threshold for a recoil of just one of them could be quite different. A sample was searched again in other functionals. Three thresholds in r²SCAN were checked against electron-beam damage. A threshold's largest part is the energy to free an atom, which was checked by 24 elements' cohesive energies, without zero-point or spin–orbit terms. In r²SCAN those are a mean of 0.36 eV (6%) off, and the differences between elements 0.51 eV (25%), of which 94% have the right sign. The three thresholds meet the marks that were set beforehand, but those differences miss theirs, of 20%, so a comparison between elemental solids is rough."], "members": [{"member": "added Br: CuBr from atom 54, with 11 bonds to Cu", "r²SCAN": 5.06}, {"member": "added Cl: CuCl from atom 50, with 11 bonds to Cu", "r²SCAN": 4.72}, {"member": "added F: CuF from atom 48, with 11 bonds to Cu", "note": "Its own record lists doubts.", "r²SCAN": 5.16}, {"member": "added H: CuH from atom 48, with 11 bonds to Cu", "note": "Its own record lists doubts.", "r²SCAN": 4.73}, {"member": "added I: CuI from atom 53, with 11 bonds to Cu", "r²SCAN": 5.2}, {"member": "added N: CuN from atom 56, with 11 bonds to Cu", "note": "Cu leaves.", "r²SCAN": 6.38}, {"member": "added O: CuO from atom 50, with 11 bonds to Cu", "note": "After a weaker kick it comes back while moving fast sideways, and might then bounce off.", "r²SCAN": 7.6}, {"member": "added S: CuS from atom 53, with 11 bonds to Cu", "r²SCAN": 8.75}]}, {"quantity": "the frozen removal energy, in eV", "methods_and_checks": ["In VASP, on few k-points. The energy to take the kicked atoms far away with every atom frozen, theirs and the slab's, as single points on the r²SCAN structure. The slab and the free atoms are each neutral, and each the lowest that a few starting spins led to. The other methods start from r²SCAN's electronic states, and only rVV10 has long-range dispersion. Nothing relaxes, so it's more than a desorption energy. It can't be measured."], "members": [{"member": "added Br: CuBr from atom 54, with 11 bonds to Cu", "r²SCAN": 4.89, "r²SCAN+rVV10": 5.32, "PBEsol": 5.12, "RPBE": 3.29}, {"member": "added Cl: CuCl from atom 50, with 11 bonds to Cu", "r²SCAN": 4.9, "r²SCAN+rVV10": 5.31, "PBEsol": 5.12, "RPBE": 3.3}, {"member": "added F: CuF from atom 48, with 11 bonds to Cu", "note": "Its own record lists doubts.", "r²SCAN": 5.22, "r²SCAN+rVV10": 5.56, "PBEsol": 5.3, "RPBE": 3.59}, {"member": "added H: CuH from atom 48, with 11 bonds to Cu", "note": "Its own record lists doubts.", "r²SCAN": 4.83, "r²SCAN+rVV10": 5.13, "PBEsol": 5.0, "RPBE": 3.42}, {"member": "added I: CuI from atom 53, with 11 bonds to Cu", "r²SCAN": 4.84, "r²SCAN+rVV10": 5.32, "PBEsol": 5.12, "RPBE": 3.27}, {"member": "added N: CuN from atom 56, with 11 bonds to Cu", "r²SCAN": 5.9, "r²SCAN+rVV10": 6.26, "PBEsol": 6.48, "RPBE": 4.45}, {"member": "added O: CuO from atom 50, with 11 bonds to Cu", "r²SCAN": 6.33, "r²SCAN+rVV10": 6.7, "PBEsol": 6.71, "RPBE": 4.75}, {"member": "added S: CuS from atom 53, with 11 bonds to Cu", "r²SCAN": 6.23, "r²SCAN+rVV10": 6.64, "PBEsol": 6.58, "RPBE": 4.62}], "agreement": {"margin": 0.1, "all methods": {"on_each_member's_sign": {"agree": 8, "disagree": 0}, "on_each_pair's_order": {"agree": 20, "disagree": 3, "too_close_to_tell": 5}}, "r²SCAN+rVV10 against r²SCAN": {"on_each_member's_sign": {"agree": 8, "disagree": 0}, "on_each_pair's_order": {"agree": 21, "disagree": 0, "too_close_to_tell": 7}, "mean_difference": 0.387, "mean_absolute_difference_as_percent_of_the_mean_size": 7.2, "mean_absolute_difference_in_changes_between_members_as_percent_of_their_mean_size": 9.1}, "PBEsol against r²SCAN": {"on_each_member's_sign": {"agree": 8, "disagree": 0}, "on_each_pair's_order": {"agree": 20, "disagree": 0, "too_close_to_tell": 8}, "mean_difference": 0.286, "mean_absolute_difference_as_percent_of_the_mean_size": 5.3, "mean_absolute_difference_in_changes_between_members_as_percent_of_their_mean_size": 24.0}, "RPBE against r²SCAN": {"on_each_member's_sign": {"agree": 8, "disagree": 0}, "on_each_pair's_order": {"agree": 21, "disagree": 0, "too_close_to_tell": 7}, "mean_difference": -1.56, "mean_absolute_difference_as_percent_of_the_mean_size": 28.9, "mean_absolute_difference_in_changes_between_members_as_percent_of_their_mean_size": 11.8}}}]}